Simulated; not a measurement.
{"formula": "Mg2Sn", "space_group": "Fm-3m", "property": "point defect", "of": {"defect": "interstitial Sn"}, "method": {"name": "HSE06 supercell at one k-point, with the atoms held where r²SCAN left them after a search in PBEsol, and corrected for its size", "program": "VASP 6.6.1, with our DFT code for the band gap and the permittivities, and pydefect 0.10.1 for the correction"}, "notes": ["Only the nearest neighbours are listed, so longer bonds may be left out.", "A shallow level's depth isn't the hybrid's own, since the model takes its mass and permittivity from the study in r²SCAN.", "The values leave out spin–orbit coupling.", "The remaining notes are on the crystal's structure and ground state.", "With spin–orbit coupling a gap in r²SCAN is usually too narrow, so it needn't be nearer the real one than the gap without."], "caution": "Some of these results are doubtful; see the notes after them.", "values": {"host_band_gap_eV": 0.2, "stable_charges": [2, 1, 0], "further_charges_may_be_stable": true, "transition_levels": [{"charges": "+2/+1", "above_valence_band_eV": 0.17, "below_conduction_band_eV": 0.03, "kind": "shallow donor"}, {"charges": "+1/0", "above_valence_band_eV": 0.2, "below_conduction_band_eV": 0.0, "kind": "shallow donor"}]}, "structure": {"cell": {"a": 6.76}, "sites": [["Mg", "8c", 0.25, 0.25, 0.25], ["Sn", "4a", 0, 0, 0]], "relaxed_in": "r²SCAN", "starting_structure": "a measured one from the Crystallography Open Database"}, "ground_state": {"method": "r²SCAN", "program": "our DFT code", "energy_above_hull_meV_per_atom": 0, "magnetic_order": "none"}, "notes_on_the_results": {"notes": ["Charges from +4 to 0 were calculated, in a supercell of 48 atoms whose images lie 11.7 Å apart. There, at one mean-value k-point, away from Γ, VASP relaxed 15 defect structures with PBEsol, and then, with r²SCAN, the best at each charge that the defect held. A relaxation stops, often at its first step in the second functional, once it is predicted to gain under 4 meV more in the first or 8 meV in the second, and that gain is counted. One that runs out of steps may have up to 50 meV left. The size correction (after Kumagai and Oba) uses a static permittivity of 22.", "VASP then ran HSE06 on two of the defect's structures and on the perfect cell, with the atoms held. Those are the states that were stable in r²SCAN or might become so, and the hybrid hasn't tested any other charge. The valence-band top is the perfect cell's highest level, moved by r²SCAN's step from its k-point to the true top, and the gap of 0.2 eV is HSE06's by our DFT code.", "As the Fermi level rises through the gap, the defect's charge goes from +2 to +1, then 0. (+2/+1) is shallow: no deeper state of its electron was found, and a hydrogen-like model with a calculated band mass of 0.24 free-electron masses binds it by roughly 0.027 eV. (+1/0) is shallow: no deeper state of its electron was found, and a hydrogen-like model with a calculated band mass of 0.24 free-electron masses binds it by under 0.01 eV. No negative state was found to be stable in the gap.", "Counting from the valence-band top, the study from r²SCAN's energies, in the same gap, has (+2/+1) shallow, about 0.027 eV from the conduction-band bottom by a hydrogen-like model; (+1/0) shallow, under 0.01 eV from the conduction-band bottom by a hydrogen-like model.", "At a charge of +2, it has 8 Mg at 3.05 Å and 6 Sn at 3.36 to 3.42 Å.", "In HSE06 some of the charge is in a band at a charge of +1, so that state is left out.", "No run was made at a negative charge, since the search stops where PBEsol shows no level of the defect's own for more electrons, so such a state isn't ruled out.", "These further numbers aren't settled. A state at a charge of +1 isn't counted, since some of the charge is in a band. If it is counted, then by HSE06's own states, at +2 and +1, (+2/+1) lies 0.02 eV above the valence-band top. The energy of so spread an electron depends on the cell. At its one k-point, the perfect crystal's lowest empty level lies 0.21 eV above the conduction-band bottom, and the electron gains up to 0.11 eV by exchange with itself.", "The remaining notes are on the crystal's structure and ground state.", "In r²SCAN, a gap as narrow as this crystal's is often half the real one, or less."], "on_the_method": {"known_error": "This sort of defect wasn't checked systematically, but donors' levels deeper than 0.1 eV were 0.3 eV from measured ones on average, and anion vacancies' 0.5 eV."}}, "run_times": {"this_property": ["Our DFT code, r²SCAN single point (3 atoms, 5×5×5 k-mesh): 3 s on 4 vCPUs (Intel Xeon 6975P-C).", "Our DFT code, HSE06 single point with band energies (3 atoms, 6×6×6 k-mesh, bands at 2 k-points): 15 s on 16 vCPUs (Intel Xeon).", "Our DFT code, r²SCAN single point with band energies (3 atoms, 6×6×6 k-mesh, bands at 4 k-points): 3 s on 4 vCPUs (AMD EPYC).", "Our DFT code, r²SCAN DFPT Γ-point phonons, permittivity and Born charges with their ground state (3 atoms, 6×6×6 k-mesh, 9×9×9 k-mesh for the density and further k-points of its own for the field's response): 38 s on 4 vCPUs (AMD EPYC).", "pydefect, finite-size charge corrections, 14 runs: 1 to 3 s each on 4 vCPUs (AMD EPYC), summing to 30 s.", "Its runs, timed or not, include those on the perfect crystal, and the semilocal search for the defect's structures."]}}